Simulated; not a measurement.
{"formula": "Y3Ni4Sn2", "space_group": "C2/m", "property": "electric field gradients and quadrupole couplings", "method": {"name": "r²SCAN", "program": "our DFT code", "known_error": "In our tests on 74 crystals, 83 quadrupole couplings of various elements lay typically 10% from the measured ones, and within 25% four times in five, though small ones can be far off."}, "notes": ["The gradients are for atoms at rest. Vzz is the tensor's principal value of largest size. A coupling is the size of eQVzz/h, for the isotope's tabulated quadrupole moment Q (Stone, IAEA, INDC(NDS)-0833, 2021). A site's number counts its element's sites in the structure's order.", "Spin–orbit coupling is left out, which can move the gradients at and beside Sn. In our tests it moved some heavy elements' by next to nothing, and Bi's in Bi₂Se₃ by over half."], "caution": "Some of these results are doubtful; see the notes after them.", "structure": {"cell": {"a": 9.851, "b": 4.242, "c": 8.378, "beta": 95.9}, "sites": [["Y", "2a", 0, 0, 0], ["Y", "4i", 0.3712, 0, 0.6172], ["Ni", "4i", 0.0764, 0, 0.6215], ["Ni", "4i", 0.2665, 0, 0.9172], ["Sn", "4i", 0.3274, 0, 0.2197]], "relaxed_in": "r²SCAN", "starting_structure": "a calculated one from the Alexandria database"}, "values": {"sites": {"Y1": {"Vzz_1e21_V_per_m2": -5.84, "asymmetry": 0.62}, "Y2": {"Vzz_1e21_V_per_m2": 3.23, "asymmetry": 0.99}, "Ni1": {"Vzz_1e21_V_per_m2": 5.12, "asymmetry": 0.09, "Vzz_axis": "at 84° to its shortest bond (to Ni)", "isotope": "61Ni", "quadrupole_coupling_size_MHz": 20.0, "highest_NQR_line_MHz": 10.0}, "Ni2": {"Vzz_1e21_V_per_m2": 4.73, "asymmetry": 0.49, "Vzz_axis": "at 68° to its shortest bond (to Sn)", "isotope": "61Ni", "quadrupole_coupling_size_MHz": 18.5, "highest_NQR_line_MHz": 9.63}, "Sn": {"Vzz_1e21_V_per_m2": 9.1, "asymmetry": 0.32}}}, "ground_state": {"method": "r²SCAN", "program": "our DFT code", "energy_above_hull_meV_per_atom": 76, "magnetic_order": "none"}, "notes_on_the_results": {"notes": ["By Löwdin's projections, Ni1's d orbitals hold 8.92 electrons, and dxy + dx²−y² − (dxz + dyz)/2 − dz² is −0.04, with z along the axis of Vzz; Ni2's d orbitals hold 8.96 electrons, and dxy + dx²−y² − (dxz + dyz)/2 − dz² is −0.06, with z along the axis of Vzz. These counts move charge from anions to cations, so they compare only between sites with like neighbours, and to about 0.03 electron. A positive imbalance makes Vzz more positive, but uneven p orbitals, which aren't counted, often outweigh it.", "The gradient at Ni1 and Ni2 is less sure than the known error says. In our repeats of gradients over 0.3 × 10²¹ V/m² that passed our other checks, our DFT code's and VASP's sizes differed by over a quarter at 17 of 48 sites of Ni and 12 of 44 of Ir, against 4% of all others.", "At Y1, Y2 and Sn, a coarser mesh of k-points may change the gradient by up to a quarter, or by 0.04 × 10²¹ V/m² where it is small.", "Where the asymmetry is near 1, Vzz's sign and axis say little."]}, "run_times": {"this_property": ["Our DFT code, r²SCAN single point with electric field gradients, 2 runs (9 atoms): 25 s (1,176 k-points) and 37 s (2,430 k-points) on 16 vCPUs (AMD EPYC).", "Our DFT code, r²SCAN single point (9 atoms, 480 k-points): 19 s on 16 vCPUs (AMD EPYC).", "Together these used 22 vCPU-minutes."]}}